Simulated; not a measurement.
{"formula": "Ca2SiO4", "space_group": "P2_1/c", "property": "band gap's change with temperature", "method": {"name": "the non-adiabatic theory of Allen, Heine and Cardona, with r²SCAN's electrons and harmonic phonons from displaced atoms in a supercell, and a learned potential's thermal expansion", "program": "VASP 6.6.1, with our DFT code for the Born charges, the electronic permittivity and the expansion's effect on the gap; UPET 0.3.1 for the learned potentials; phonopy 4.13.0 to test the phonons; and our own scripts for the force constants, the longest polar waves, Fröhlich's estimate and the expansion", "known_error": "In our tests on tetrahedral group IV, III–V and II–VI semiconductors, 12 slopes near 300 K were typically 12% off measurement, mostly too gentle, and 15 zero-point shifts 40% off (most against the values in Miglio et al., arXiv:2011.12765), mostly too large in size, but other crystals may err far more: in LiH the method missed nearly all of the gap's measured fall from 0 to 300 K."}, "notes": ["Each shift, and each change of the cell, is from the static crystal, whose atoms are at rest. A band edge's shift is positive upward in energy. The edges' wave vectors are the ground state's, and a real or warm crystal may order its valleys otherwise. Excitons, spin–orbit coupling and the phonons' anharmonicity are left out.", "The thermal expansion is by the quasi-harmonic approximation to first order, in the learned potential PET-OMAD, on a structure that the potential relaxed and DFT didn't. Its strains are put on the cell that is given, and DFT gives their effect on the gap.", "Such potentials' expansions are typically 10 to 20% off measurement, and sometimes far more, and they often err on which axis expands more.", "The phonons were calculated in one supercell, of 56 atoms and with one wave vector for its electrons, and interpolated to a mesh of 14×12×8, with a correction for longer polar waves.", "A broadening of the levels by 20 meV leaves the polar phonons' part of the slope unsure by about 20%, and usually too steep.", "Fröhlich's binding, αħω, is what the field of the polar phonons alone would give a carrier at its band edge, and is only for comparison. Its mass is the square of the mean of √m over directions and over the edge's bands, a polar phonon's energy from the edge.", "The gap at 300 K is the ground state's gap plus the shift, so it has that gap's error.", "The remaining notes are on the crystal's structure and ground state.", "A real form can lie above another if it is made at high pressure or temperature. DFT can also misrank two forms, as r²SCAN puts rutile above anatase, and hcp Co above bcc.", "The gap in r²SCAN is typically 20 to 30% too narrow, by our tests."], "caution": "Some of these results are doubtful; see the notes after them.", "values": {"slope_at_300_K_meV_per_K": -1.65, "zero_point_shift_meV": -892, "shift_at_300_K_meV": -1180, "change_from_0_to_300_K_meV": -288, "band_gap_at_300_K_in_r²SCAN_eV": 4.46, "by_vibrations_at_a_fixed_lattice": {"slope_at_300_K_meV_per_K": -1.34, "zero_point_shift_meV": -823, "shift_at_300_K_meV": -1049}, "by_thermal_expansion": {"slope_at_300_K_meV_per_K": -0.32, "zero_point_shift_meV": -69, "shift_at_300_K_meV": -131}, "valence_edge_at_a_fixed_lattice": {"at": "Γ", "slope_at_300_K_meV_per_K": 0.85, "zero_point_shift_meV": 574, "shift_at_300_K_meV": 722}, "conduction_edge_at_a_fixed_lattice": {"at": "Γ", "slope_at_300_K_meV_per_K": -0.48, "zero_point_shift_meV": -250, "shift_at_300_K_meV": -327}, "frohlich_coupling": {"hole": 12, "electron": 2.6}, "frohlich_binding_meV": {"hole": 735, "electron": 164}, "frohlich_mass_m_e": {"hole": 10, "electron": 0.52}, "mean_electronic_permittivity": 3.1, "mean_static_permittivity": 12.1, "mean_polar_phonon_meV": 63, "mean_phonon_meV": 50, "rms_displacement_along_one_axis_pm": {"O": {"0 K": 5.9, "300 K": 9.3}, "Si": {"0 K": 4.1, "300 K": 6.6}, "Ca": {"0 K": 4.8, "300 K": 8.5}}, "volume_change_in_a_learned_potential_percent": {"0 K": 0.95, "300 K": 1.72}, "axes_change_at_300_K_in_a_learned_potential_percent": {"a": 0.52, "b": 0.59, "c": 0.6}}, "structure": {"cell": {"a": 5.505, "b": 6.738, "c": 10.387, "beta": 117.03}, "sites": [["Ca", "4e", 0.017, 0.0023, 0.2985], ["Ca", "4e", 0.2952, 0.6562, 0.5688], ["Si", "4e", 0.3494, 0.2184, 0.5817], ["O", "4e", 0.1499, 0.1679, 0.1375], ["O", "4e", 0.2752, 0.1704, 0.9271], ["O", "4e", 0.2755, 0.5138, 0.0583], ["O", "4e", 0.3287, 0.7501, 0.3066]], "relaxed_in": "r²SCAN", "starting_structure": "a measured one from the Crystallography Open Database"}, "ground_state": {"method": "r²SCAN", "program": "our DFT code", "energy_above_hull_meV_per_atom": 14, "band_gap_eV": 5.64, "magnetic_order": "none"}, "notes_on_the_results": {"notes": ["A second learned potential, PET-MAD, gives its own expansion, likewise of a structure that it relaxed, which moves the gap by −75 meV at 0 K and −142 meV at 300 K, with a slope of −0.340 meV/K.", "Halving that mesh moves the shifts at 0 and 300 K by 20 and 11 meV, and the slope by 0.05 meV/K.", "Another valley lies close to the valence edge, and may shift differently.", "A hole couples so strongly that it may well trap itself, which this theory leaves out.", "In VASP's runs for the vibrations, the gap between the wave vectors of the ground state's edges is 5.63 eV before any shift.", "The remaining notes are on the crystal's structure and ground state.", "The crystal lies 14 meV per atom above another structure of this formula, a measured one (COD 9014595) in space group Pnma."]}, "run_times": {"this_property": ["Our DFT code, r²SCAN single point (28 atoms, 30 k-points): 12 s on 4 vCPUs (AMD EPYC).", "Our DFT code, r²SCAN single point, 7 runs (28 atoms, 120 k-points): 10 to 17 s each on 16 vCPUs (AMD EPYC), summing to 90 s.", "Our DFT code, r²SCAN DFPT permittivity and Born charges with their ground state (28 atoms, 30 k-points, further k-points of its own for the field's response): 10 s on 16 vCPUs (AMD EPYC).", "The learned potential PET-OMAD, relaxation, and quasi-harmonic phonons in supercells (28-atom unit cell): 4.5 min on 16 vCPUs (AMD EPYC).", "Our DFT code, r²SCAN single point with band energies, 7 runs (28 atoms, 30 k-points): from 14 s (bands at 55 k-points) to 24 s (bands at 80 k-points) on 16 vCPUs (AMD EPYC), summing to 2.2 min.", "Our DFT code, r²SCAN single point with band energies, 3 runs (28 atoms, 30 k-points, bands at 5 k-points): 14 to 15 s each on 4 vCPUs (AMD EPYC), summing to 43 s.", "The learned potential PET-MAD, relaxation, and quasi-harmonic phonons in supercells (28-atom unit cell): 5.4 min on 16 vCPUs (AMD EPYC)."]}}